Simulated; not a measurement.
{"formula": "Zn0.933Pd0.067S", "space_group": "F-43m", "property": "random alloy", "of": {"alloy": "Zn1-xPdxS", "x": 0.067}, "method": {"name": "r²SCAN on a special quasirandom cell of 60 atoms, at 0 K and without the entropy of mixing; the gap is HSE06's without spin–orbit coupling, from that cell's highest filled level to its lowest empty one", "program": "The DFT code, and icet 4.0 for the arrangement", "known_error": "In our one test on a magnet of a 4d or 5d metal HSE06's gap was about 2 eV wider than the measured one, and in 44 magnetic insulators of 3d metals it missed by 0.7 eV on average."}, "notes": ["The gap is that of one small arrangement, whose outermost levels may lie on a few atoms, so it can differ in a larger cell.", "In our tests two codes' mixing energies differed by up to 1.3 meV per atom, which here would be 0.04 eV in the interaction parameter.", "Without a U, r²SCAN's gap in a compound with moments on an open d shell can be several times too narrow, or missing.", "HSE06 can hold up the moments of an open d shell, and open a false gap in a compound that is really a metal, or make a real gap far too wide.", "The cell holds only 2 Pd atoms, so it is a rough stand-in for a random alloy.", "The distances are means over each shared site's 4 nearest atoms."], "caution": "Some of these results are doubtful; see the notes after them.", "values": {"band_gap_eV": 1.08, "mixing_energy_meV_per_atom": 26.7, "interaction_parameter_eV_per_shared_site": 0.859, "formation_energy_eV_per_atom": -0.898, "net_spin_moment_μB_per_atom": 0.03, "mean_sizes_of_spin_moments_in_atomic_spheres_μB": {"Pd": 0.43}, "density_g_per_cm3": 4.26, "volume_Å3_per_atom": 19.53, "volume_above_vegards_law_percent": -0.2, "mean_nearest_neighbour_distances_Å": {"Zn–S": 2.33, "Pd–S": 2.41}}, "structure": {"cell": {"a": 5.386}, "sites": [[{"Zn": 0.933, "Pd": 0.067}, "4a", 0, 0, 0], ["S", "4c", 0.25, 0.25, 0.25]], "relaxed_in": "r²SCAN", "starting_structure": "one between the relaxed ZnS and PdS, both begun in the structure of ZnS, which is a measured one from the Crystallography Open Database"}, "ground_state": {"method": "r²SCAN", "program": "dft", "energy_above_hull_meV_per_atom": 49}, "notes_on_the_results": {"notes": ["By a learned potential, PdS would distort in this structure and gain 99 meV per atom. Its energy and volume leave that out, while the alloy's cell was free to distort, so the mixing energy may be too low, and the departure from Vegard's law may be the distortion's.", "Among measured and predicted phases the hull is of ZnS (F-43m) and PdS (P4_2/m), and lies 22 meV per atom below the end members in this structure, from which the mixing energy is taken.", "Neither end member was found to have moments, and the cell was started with parallel spins on Pd. Another cell, which was started without spin, gave a mixing energy of 28.3 meV per atom, at x = 0.0667. No other start was tried, so a lower state may exist.", "Two Pd atoms in the cell lie only 2.89 Å apart, against 3.56 for the nearest two of Zn, so its values may be those of bonded pairs.", "The structure is the supercell's average, in ZnS's symmetry, and the atoms lie up to 0.51 Å from its sites. A learned potential took the relaxation's first steps, and DFT finished it.", "The formation energy is relative to hcp Zn, fcc Pd (ferromagnetic in r²SCAN, unlike the real metal; the moments lower that metal by about 10 meV per Pd atom) and orthorhombic S₈."]}, "run_times": {"this_property": ["r²SCAN single point, 2 runs (2 atoms): 5 s (6×6×6 k-mesh, spin-polarised) and 5 s (1,024 k-points) on 4 vCPUs (Intel Xeon).", "r²SCAN relaxation (2 atoms, 6×6×6 k-mesh, 4 steps): 4 s on 4 vCPUs (Intel Xeon).", "r²SCAN single point with band energies, 2 runs (2 atoms, 6×6×6 k-mesh): 4 s (bands at 2 k-points) and 5 s (bands at 68 k-points) on 4 vCPUs (Intel Xeon).", "The learned potential PET-MAD, first guess at the structure, which DFT may not use (2 atoms): 9 s on 4 vCPUs (AMD EPYC).", "r²SCAN single point, 9 runs: from 4 s (2 atoms, 12×12×12 k-mesh, light settings) to 13 s (4 atoms, 864 k-points, spin-polarised, light settings) on 4 vCPUs, summing to 64 s.", "r²SCAN single point, 2 runs (60 atoms, 96 k-points): 3.0 min and 5.2 min (spin-polarised) on 16 vCPUs (AMD EPYC).", "r²SCAN relaxation, 4 runs (2 atoms): from 5 s (1,024 k-points, 2 steps) to 13 s (5,488 k-points, 5 steps) on 4 vCPUs (AMD EPYC), summing to 34 s.", "r²SCAN relaxation, 2 runs (60 atoms, 48 k-points, 6 steps): 3.5 min and 5.0 min (spin-polarised) on 16 vCPUs (AMD EPYC).", "r²SCAN single point with band energies (2 atoms, 10×10×10 k-mesh, bands at 177 k-points): 7 s on 4 vCPUs (Intel Xeon).", "r²SCAN single point with band energies, 2 runs (60 atoms, 96 k-points, spin-polarised): 6.4 min (bands at 14 k-points) and 9.4 min (bands at 93 k-points) on 16 vCPUs (AMD EPYC).", "The learned potential PET-OMat, relaxations of the shaken end members, with the choice of their supercell (60 atoms): 1.8 min on 4 vCPUs (AMD EPYC).", "icet and the learned potential PET-OMat, search for a special quasirandom structure, and its relaxation to start DFT from (60 atoms): 37 s on 4 vCPUs (AMD EPYC).", "HSE06 single point with band energies (60 atoms, 8 k-points, bands at 1 k-point, spin-polarised): 4.1 min on 32 vCPUs (AMD EPYC).", "Together these used 11 vCPU-hours.", "Its runs, timed or not, include those on its pure end members."]}}